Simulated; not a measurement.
{"formula": "K3La2AcS6", "space_group": "C2/m", "property": "Bader charges", "method": {"name": "r²SCAN+rVV10, with Bader's analysis of the density", "program": "our DFT code", "known_error": "In our tests on over 100 crystals, our DFT code's and VASP's mean charges of an element differed by 0.01 e in the median, and by about 0.3 e at most, in perchlorates, where our DFT code's match a calculation with all the electrons."}, "notes": ["A Bader charge is not an oxidation state: in a salt it's usually smaller, and in an alloy it also counts how the atoms share the space.", "Our own script averages the atoms' charges, and gives any maximum of the density on a bond between two like atoms of a non-metal or metalloid to those atoms.", "The values leave out spin–orbit coupling.", "The remaining notes are on the crystal's structure and ground state.", "The gap in r²SCAN+rVV10 is typically 20 to 30% too narrow, by our tests."], "values": {"mean_charges_e": {"K": 0.81, "La": 1.93, "Ac": 2.06, "S": -1.39}, "mean_basin_volumes_Å3": {"K": 21.6, "La": 21.6, "Ac": 25.0, "S": 36.6}}, "structure": {"cell": {"a": 7.482, "b": 12.961, "c": 7.681, "beta": 108.96}, "sites": [["K", "2a", 0, 0, 0], ["K", "4g", 0, 0.3335, 0], ["La", "4h", 0, 0.1667, 0.5], ["Ac", "2d", 0, 0.5, 0.5], ["S", "4i", 0.2309, 0, 0.7144], ["S", "8j", 0.2416, 0.3297, 0.7137]], "relaxed_in": "r²SCAN+rVV10", "starting_structure": "a calculated one from the Alexandria database"}, "ground_state": {"method": "r²SCAN+rVV10", "program": "our DFT code", "energy_above_hull_meV_per_atom": 2, "magnetic_order": "none"}, "run_times": {"this_property": ["Our DFT code, r²SCAN+rVV10 single point with Bader charges (12 atoms, 5×5×5 k-mesh): 9 s on 16 vCPUs (AMD EPYC)."]}}